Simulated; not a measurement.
{"formula": "MgHgSe2", "space_group": "P3m1", "property": "doping limits", "method": {"name": "r²SCAN+rVV10 supercells of the charged native defects, at one k-point, corrected for their size, and set against HSE06's band edges", "program": "VASP 6.6.1, with our DFT code for the band edges and the permittivity, and pydefect 0.10.1 for the correction", "known_error": "Where two crystals' limits differed by 0.75 eV or more, the one with the lower value had reached the higher measured carrier density in 26 of 26 p-type pairs, mostly against three oxides, and 36 of 47 n-type ones, and in wide gaps the limits can be too hopeful by 0.7 eV or more."}, "notes": ["The limits are from vacancies of Mg, Hg and Se; interstitial Mg, Hg and Se; the antisites Se on Mg, Se on Hg, Mg on Se and Hg on Se. Net charges are in brackets, with any spin. With its electrons paired, each is taken at its usual charges, or, if it has none, at growing charges of both signs, up to one that is too great for it, and beyond 4 only as far as its ions' full charges lead. Unpaired electrons are tried where one of those states has a level for them. A listed state needn't be the defect's stable one anywhere in the gap, and at a high charge may include carriers that the host traps beside it. The supercell has 48 atoms, and its images lie 11.0 Å apart. There, at one mean-value k-point, away from Γ, VASP relaxed 68 defect structures with PBEsol, and then, with r²SCAN+rVV10, each defect's best at each charge that it held. A relaxation stops, often at its first step in the second functional, once it is predicted to gain under 4 meV more in the first or 8 meV in the second, and that gain is counted. One that runs out of steps may have up to 50 meV left. The size correction (after Kumagai and Oba) uses a static permittivity of 10.8 to 13.1 by axis.", "A limit is the Fermi level at which the first of these native defects costs nothing, and says nothing of whether a dopant dissolves or is shallow.", "The remaining notes are on the crystal's structure and ground state.", "Without spin–orbit coupling, a narrow gap in r²SCAN+rVV10 of a compound of Sb, Te, Hg or Tl can be too wide as well as too narrow."], "caution": "Some of these results are doubtful; see the notes after them.", "structure": {"cell": {"a": 4.279, "c": 6.94}, "sites": [["Mg", "1a", 0, 0, 0], ["Hg", "1b", "1/3", "2/3", 0.4892], ["Se", "1a", 0, 0, 0.6283], ["Se", "1b", "1/3", "2/3", 0.106]], "relaxed_in": "r²SCAN+rVV10", "starting_structure": "a calculated one from the Open Quantum Materials Database"}, "values": {"host_band_gap_eV": 1.15, "p_type_limit_above_valence_band_eV": -0.1, "n_type_limit_below_conduction_band_eV": -0.5, "growth_for_these_limits": "the best for each doping"}, "ground_state": {"method": "r²SCAN+rVV10", "program": "our DFT code", "energy_above_hull_meV_per_atom": 38, "magnetic_order": "none"}, "notes_on_the_results": {"notes": ["Aligned by the mean electrostatic potential, HSE06's valence-band top lies 0.27 eV below r²SCAN+rVV10's, and its conduction-band bottom 0.22 eV above r²SCAN+rVV10's, whose gap is 0.66 eV with the supercell's settings. These values leave out spin–orbit coupling, which narrows the ground state's gap by 0.09 eV. The chemical potentials are bounded by the crystal's competing phases, calculated in our DFT code with r²SCAN+rVV10 at 0 K. Any lower form of its own formula is ignored. These energies put the crystal 38 meV per atom above its competing phases of other formulas, so it is taken as level with them, which narrows the chemical potentials' range or fixes them.", "p-type limit: −0.10 eV, counted from the valence-band top into the gap, and so inside the band. Only with the Fermi level there would interstitial Hg (2+) cost nothing. By HSE06's edges that is too near the edge to tell whether p-type doping is hindered. This is with chemical potentials, counted from the elements at 0 K, of −2.88 eV for Mg, −0.44 eV for Hg and −0.07 eV for Se, in equilibrium with solid HgSe from the Materials Project, solid MgSe from the Materials Project and solid MgSe₂ from the Materials Project.", "In that growth, with the Fermi level at the valence-band top, the formation energies, in the order in which the donors would pin it, are 0.20 eV for interstitial Hg (2+), 0.22 eV for interstitial Mg (2+), 0.27 eV for the Se vacancy (2+), 0.36 eV for Hg on Se (2+), 1.50 eV for Mg on Se (4+), 0.78 eV for Se on Hg (2+), 1.03 eV for Se on Mg (2+), 1.72 eV for Mg on Se (2+), 1.11 eV for Se on Hg (+, spin 1/2), 1.16 eV for Se on Mg (+, spin 1/2) and 1.18 eV for interstitial Hg (+, spin 1/2). Interstitial Hg (2+) has 3 Se at 2.59 to 2.67 Å and 2 Hg at 3.06 Å.", "n-type limit: −0.50 eV, counted from the conduction-band bottom into the gap, and so inside the band. Only with the Fermi level there would the Mg vacancy (2−) cost nothing. This is with chemical potentials, counted from the elements at 0 K, of −2.44 eV for Mg, 0.00 eV for Hg and −0.51 eV for Se, in equilibrium with elemental Hg, solid HgSe from the Materials Project and solid MgSe from the Materials Project.", "In that growth, with the Fermi level at the conduction-band bottom, the formation energies, in the order in which the acceptors would pin it, are 0.99 eV for the Mg vacancy (2−), 1.03 eV for the Hg vacancy (2−), 1.71 eV for the Se vacancy (2−), 4.55 eV for Hg on Se (4−), 2.44 eV for Se on Mg (2−), 2.54 eV for Hg on Se (2−), 1.41 eV for the Se vacancy (−, spin 1/2), 2.85 eV for interstitial Se (2−), 1.90 eV for the Mg vacancy (−, spin 1/2), 3.81 eV for Mg on Se (2−), 1.93 eV for Hg on Se (−, spin 1/2), 2.40 eV for Se on Mg (−, spin 1/2) and 2.86 eV for interstitial Se (−, spin 1/2). Where a defect costs more at a greater charge, by these energies it never takes that charge with the Fermi level in the gap. For Mg on Se (4−) there is only a rough estimate from PBEsol, by which it would pin the Fermi level later. Around the Mg vacancy (2−), its 4 nearest Se (at first 2.58 Å away) move about 0.15 Å inwards.", "Se on Mg (4+), Se on Mg (3+), Se on Hg (4+), Se on Hg (3+), Hg on Se (4+) and Hg on Se (3+) are left out, since each doesn't hold that charge here, and takes electrons from the valence band or from distant atoms. Se on Mg (4−), Se on Mg (3−), Mg on Se (−) and Hg on Se (3−) are left out, since each doesn't hold that charge here, and gives electrons to the conduction band or to distant atoms. Whether a defect holds a charge was tested only in PBEsol or r²SCAN, so a state that is left out might be held with the Fermi level between r²SCAN's band edge and HSE06's. Both limits lie beyond r²SCAN's own band edges, so such a state could pin the Fermi level sooner. A hole or an electron in a wide orbital that is made of a band's own states is taken to move with that band's edge from r²SCAN to HSE06. The formation energies above include that change, which is 0.27 eV for the Mg vacancy (−, spin 1/2).", "Another form of this crystal is 3 meV per atom lower, so this one may be unstable to a distortion that this supercell can't hold."]}, "run_times": {"this_property": ["Our DFT code, r²SCAN single point, 2 runs (4 atoms): 5 s (108 k-points) and 10 s (450 k-points) on 4 vCPUs (AMD EPYC).", "Our DFT code, r²SCAN single point with band energies, 2 runs (4 atoms, 243 k-points): 5 s (bands at 4 k-points) and 13 s (bands at 173 k-points) on 4 vCPUs (AMD EPYC).", "Our DFT code, HSE06 single point (4 atoms, 196 k-points): 22 s on 16 vCPUs (AMD EPYC).", "Our DFT code, r²SCAN single point with band energies (4 atoms, 240 k-points, bands at 4 k-points): 7 s on 4 vCPUs (AMD EPYC).", "Our DFT code, r²SCAN DFPT Γ-point phonons, permittivity and Born charges with their ground state (4 atoms, 450 k-points, further k-points of its own for the field's response): 26 s on 16 vCPUs (AMD EPYC).", "pydefect, finite-size charge corrections, 92 runs: 2 to 3 s each on 4 vCPUs, summing to 3.2 min.", "Its runs, timed or not, include those on the perfect crystal, and any on an element, but not those behind its hull of competing phases."]}}